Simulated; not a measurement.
{"formula": "Mg3ZnO4", "space_group": "Cm", "property": "second-order optical susceptibility", "method": {"name": "r²SCAN perturbation theory to third order, for the electrons at low frequency with the ions held", "program": "The DFT code, with our own scripts for the figures over directions", "known_error": "In our tests on 17 crystals with gaps over 1.5 eV in r²SCAN, a main entry was typically 15% from the one measured with infrared light and at worst 3 times it, in NaNO₂, and small entries were far rougher."}, "notes": ["The response has local fields but no excitons, and keeps r²SCAN's own gap, which is about 3.2 eV on its k-mesh, though a mesh can miss the band edges.", "d is half of χ⁽²⁾, in Voigt's notation with x along a, y along b and z normal to both. Symmetry, and Kleinman's at low frequency, gives the entries that aren't listed, and all change sign in the inverted crystal.", "A powder's d is Kurtz and Perry's root mean square over orientations, which ignores phase matching. The largest d is a size, without its sign.", "Miller's ratio is the powder's d over the cube of the mean linear susceptibility.", "A direction in square brackets is a lattice vector's.", "r²SCAN can make the gap of an oxide of Zn far too narrow and the electrons' response too large, as in our tests it made ZnO's d₃₃ three times what Zu et al. (arXiv:2304.14532) measured.", "The remaining notes are on the crystal's structure and ground state.", "The gap in r²SCAN is typically 20 to 30% too narrow, by our tests."], "caution": "The crystal's structure or ground state is in some doubt; see the notes after the results.", "structure": {"cell": {"a": 11.656, "b": 3.274, "c": 5.655, "beta": 119}, "sites": [["Mg", "2a", 0, 0, 0], ["Mg", "2a", 0.2488, 0, 0.915], ["Mg", "2a", 0.498, 0, 0.5028], ["Zn", "2a", 0.7461, 0, 0.4172], ["O", "2a", 0.0554, 0, 0.723], ["O", "2a", 0.3032, 0, 0.3046], ["O", "2a", 0.5503, 0, 0.2197], ["O", "2a", 0.8053, 0, 0.8086]], "relaxed_in": "r²SCAN", "starting_structure": "an ordered model of a disordered alloy, made by putting other elements into a structure from the Materials Project or the Crystallography Open Database and relaxing it with the learned potential PET-OMat"}, "values": {"powder_d_pm_per_V": 1.57, "largest_d_with_pump_and_harmonic_polarised_alike_pm_per_V": 3.31, "light_polarised_for_that_d": "along [101]", "d_pm_per_V": {"d31": 1.88, "d11": 1.53, "d33": -1.34, "d12": -1.22, "d13": 0.55, "d32": -0.15}, "refractive_indices_for_light_polarised": {"at θ = 34° from z and φ = 180° from x": 1.747, "along b": 1.758, "at θ = 56° from z and φ = 0° from x": 1.77}, "miller_ratio_pm_per_V": 0.171}, "ground_state": {"method": "r²SCAN", "program": "dft", "energy_above_hull_meV_per_atom": 82, "magnetic_order": "none"}, "notes_on_the_results": {"notes": ["The remaining notes are on the crystal's structure and ground state.", "Another structure of this formula, one from the Materials Project in space group Pm-3m, lies 60 meV per atom below the crystal."]}, "run_times": {"this_property": ["r²SCAN DFPT Raman tensors and χ⁽²⁾ with their ground state (8 atoms, 75 k-points, 600-point k-mesh for the density and further k-points of its own for the field's response): 46 s on 16 vCPUs (AMD EPYC)."]}}